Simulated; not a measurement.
{"formula": "YRhBi2", "space_group": "P4/nmm", "property": "magnetic moments under pressure", "method": {"name": "r²SCAN+rVV10, from cells of slightly less and more volume with the shape and atoms relaxed, at 0 K", "program": "dft", "known_error": "In our tests of r²SCAN on three strongly magnetic metals, the net moment's fall with pressure was within 12% of the measured one in two of them, but three times too small in YFe₂, and in 29 crystals whose d ln m/d ln V was 1 or more, another meta-GGA found no magnetic order in half, and typically differed by a factor of two in the rest."}, "notes": ["The values leave out spin–orbit coupling.", "The remaining notes are on the crystal's structure and ground state.", "The magnetic orders were compared without spin–orbit coupling, which is strong on Rh, and can change which is lowest."], "caution": "Some of these results are doubtful; see the notes after them.", "values": {"log_moment_slope_with_log_volume": 1.68, "hydrostatic_bulk_modulus_GPa": 76.0}, "structure": {"origin_choice": 2, "cell": {"a": 4.535, "c": 9.467}, "sites": [["Y", "2c", 0.25, 0.25, 0.2277], ["Rh", "2a", 0.75, 0.25, 0], ["Bi", "2b", 0.75, 0.25, 0.5], ["Bi", "2c", 0.25, 0.25, 0.8352]], "relaxed_in": "r²SCAN+rVV10", "starting_structure": "a calculated one from the Alexandria database"}, "ground_state": {"method": "r²SCAN+rVV10", "program": "dft", "energy_above_hull_meV_per_atom": 54, "magnetic_order": "ferromagnetic", "kind_of_order_is_decided_in_this_method": false}, "notes_on_the_results": {"notes": ["With 2% less and more volume (steps of 0.02 in ln V), and the shape and atoms relaxed, in the same magnetic order, the pressure changes by +1.59 and −1.45 GPa, which is a bulk modulus of 76.0 GPa. Each 1% of volume changes a by 0.30% and c by 0.40%.", "The integral of the spin density's size, which is 0.13 μB per atom, changes by −3.48% when squeezed and by +3.25% when stretched, so d ln m/d ln V is 1.68. The net moment changes by −0.019 and +0.019 μB per formula unit.", "Its elastic constants didn't settle whether the structure is mechanically stable, and these results are for it with its symmetry kept.", "The remaining notes are on the crystal's structure and ground state.", "The magnetic order is undecided, since the lowest states are too close to rank with confidence. DFT often gives a metal weak moments that the real one lacks, so this one's may not be real."]}, "run_times": {"this_property": ["r²SCAN+rVV10 relaxation in a fixed cell, 5 runs (8 atoms, 486 k-points, spin-polarised): from 16 s (3 steps) to 29 s (4 steps) on 16 vCPUs (AMD EPYC), summing to 1.7 min."]}}